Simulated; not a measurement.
{"formula": "Mg2SnS4", "space_group": "Pnma", "property": "electronic permittivity and Born charges", "method": {"name": "HSE06 perturbation theory, with the ions held, on the structure from r²SCAN", "program": "dft", "known_error": "In our tests of HSE06 on 19 crystals without moments, the electronic permittivity was typically 2% from the measured one, and at worst 35% too low."}, "notes": ["Those differ slightly, which adds to the error of any difference between the runs, and can by itself fail a check.", "The indices and the reflectance, at normal incidence, hold well below the gap and above the vibrations, and the polarisability is by Clausius and Mossotti's relation. A single permittivity is a mean over directions, and the single index and the reflectance follow from the mean electronic permittivity. The principal indices are listed lowest first, and the birefringence is their spread.", "Tensors have x along a and y in the plane of a and b, and a Born tensor is that of the atom at its site's listed position, with a row for each direction of the field. An element's sites are numbered in the structure's order.", "The structure's stability wasn't tested in HSE06.", "The values leave out spin–orbit coupling.", "The remaining notes are on the crystal's structure and ground state.", "The gap in r²SCAN is typically 20 to 30% too narrow, by our tests."], "caution": "Some of these results are doubtful; see the notes after them.", "structure": {"cell": {"a": 13.011, "b": 7.541, "c": 6.242}, "sites": [["Mg", "4a", 0, 0, 0], ["Mg", "4c", 0.2306, 0.25, 0.4987], ["Sn", "4c", 0.41, 0.25, 0.9247], ["S", "4c", 0.0752, 0.25, 0.7511], ["S", "4c", 0.4078, 0.25, 0.3036], ["S", "8d", 0.1683, 0.5041, 0.2428]], "relaxed_in": "r²SCAN", "starting_structure": "a calculated one from the Materials Project"}, "values": {"electronic_permittivity": 4.98, "refractive_index": 2.23, "principal_refractive_indices": [2.165, 2.18, 2.345], "birefringence": 0.181, "reflectance_below_the_gap": 0.145, "electronic_polarisability_Å3_per_formula_unit": 20.8, "electronic_permittivity_tensor": [[4.69, 0, 0], [0, 4.75, 0], [0, 0, 5.5]], "born_charges_e": [{"site": "Mg1", "mean": 2.22, "tensor": [[1.84, -0.51, 0.2], [-0.4, 2.3, -0.3], [-0.19, 0.22, 2.53]]}, {"site": "Mg2", "mean": 2.51, "tensor": [[2.81, 0, 0.14], [0, 2.4, 0], [-0.15, 0, 2.33]]}, {"site": "Sn", "mean": 2.9, "tensor": [[2.51, 0, -0.03], [0, 2.76, 0], [0, 0, 3.43]]}, {"site": "S1", "mean": -1.88, "tensor": [[-2.23, 0, 0.06], [0, -1.5, 0], [0.26, 0, -1.9]]}, {"site": "S2", "mean": -1.88, "tensor": [[-1.52, 0, -0.02], [0, -1.5, 0], [-0.06, 0, -2.61]]}, {"site": "S3", "mean": -1.94, "tensor": [[-1.7, 0.21, 0], [0.34, -2.22, 0.06], [-0.05, 0.24, -1.89]]}]}, "ground_state": {"method": "r²SCAN", "program": "dft", "energy_above_hull_meV_per_atom": 10, "magnetic_order": "none"}, "notes_on_the_results": {"notes": ["The field's k-mesh was a little too coarse. So HSE06's response is corrected by two thirds of the change that r²SCAN shows from that mesh to a converged one, since HSE06's electronic permittivity changed by about that share in our tests. Uncorrected, the mean electronic permittivity is 4.89."]}, "run_times": {"this_property": ["HSE06 single point (28 atoms, 8 k-points): 33 s on 16 vCPUs (AMD EPYC).", "HSE06 DFPT permittivity and Born charges with their ground state (28 atoms, 8 k-points): 17 min on 32 vCPUs (AMD EPYC).", "r²SCAN DFPT permittivity and Born charges with their ground state (28 atoms, 8 k-points): 83 s on 16 vCPUs (AMD EPYC).", "r²SCAN DFPT permittivity and Born charges with their ground state (28 atoms, 24 k-points, further k-points of its own for the field's response): 74 s on 16 vCPUs (AMD EPYC).", "Together these used 9.8 vCPU-hours."]}}